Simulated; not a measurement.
{"formula": "Co3Ni12Rh", "space_group": "P4/mmm", "property": "Bader charges", "method": {"name": "r²SCAN, with Bader's analysis of the density", "program": "our DFT code", "known_error": "In our tests on over 100 crystals, our DFT code's and VASP's mean charges of an element differed by 0.01 e in the median, and by about 0.3 e at most, in perchlorates, where our DFT code's match a calculation with all the electrons."}, "notes": ["Sites are numbered by element in the order of the structure's list, and are given only where an element's atoms differ by 0.05 e or more.", "A Bader charge is not an oxidation state: in a salt it's usually smaller, and in an alloy it also counts how the atoms share the space.", "Our own script averages the atoms' charges, and gives any maximum of the density on a bond between two like atoms of a non-metal or metalloid to those atoms.", "Electrons between the atoms, as in an electride, count as an atom's unless the density has a maximum there.", "The remaining notes are on the crystal's structure and ground state.", "r²SCAN puts the magnetic metals Cr, Fe and Co too low in energy beside many of their compounds, so one that has been made can seem unstable, most of all where that element is among its competing phases.", "r²SCAN can give a metal moments that are too large, or that the real one lacks, and can choose the wrong order."], "caution": "The crystal's structure or ground state is in some doubt; see the notes after the results.", "structure": {"cell": {"a": 3.553, "c": 13.769}, "sites": [["Co", "1a", 0, 0, 0], ["Co", "2g", 0, 0, 0.2456], ["Ni", "1c", 0.5, 0.5, 0], ["Ni", "1d", 0.5, 0.5, 0.5], ["Ni", "2h", 0.5, 0.5, 0.2459], ["Ni", "4i", 0, 0.5, 0.1229], ["Ni", "4i", 0, 0.5, 0.368], ["Rh", "1b", 0, 0, 0.5]], "relaxed_in": "r²SCAN", "starting_structure": "a calculated one from the Alexandria database"}, "values": {"mean_charges_e": {"Co": 0.23, "Ni": -0.03, "Rh": -0.33}, "charges_of_unlike_sites_e": {"Ni1": -0.09, "Ni2": 0.1, "Ni3": -0.08, "Ni4": -0.07, "Ni5": 0.02}, "mean_basin_volumes_Å3": {"Co": 10.4, "Ni": 10.7, "Rh": 14.4}}, "ground_state": {"method": "r²SCAN", "program": "our DFT code", "energy_above_hull_meV_per_atom": 23, "magnetic_order": "ferromagnetic"}, "notes_on_the_results": {"notes": ["The remaining notes are on the crystal's structure and ground state.", "The ground state leaves out spin–orbit coupling, which is strong on Rh, and can change or remove the moments, and with them the order and any gap."]}, "run_times": {"this_property": ["Our DFT code, r²SCAN single point with Bader charges (16 atoms, 1,352 k-points, spin-polarised): 3.7 min on 16 vCPUs (Intel Xeon)."]}}